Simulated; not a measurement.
{"formula": "Ga3AlAs4", "space_group": "P-43m", "property": "a dopant's or impurity's charge states, levels and formation energy", "of": {"defect": "F on As's site"}, "series": ["Guests on As's site in Ga3AlAs4 (P-43m)", "F on As's site in different crystals"], "results": {"r²SCAN": {"method": {"name": "r²SCAN supercell at one k-point, searched from several starting structures in PBEsol, corrected for its size, and set against HSE06's band edges, with the energies of the states that are stable or nearly so from a larger supercell of 96 atoms at four k-points", "program": "VASP 6.6.1 for the supercells and the alignment of the band edges, and our DFT code for the host's permittivities, gap in HSE06 and competing phases, with our own scripts for the search, the relaxations and the size correction", "known_error": "As it's run here, against 16 measured levels of s and p elements on a site (12 in Si or Ge), this method was 0.09 eV off on average, or 7% of the gap (34% at worst), where guessing mid-gap is 31% off. That passed our mark. It gave no value for 2 more. The tests of the method as it's run here weren't blind: the calculation, and our rules for which values count, were refined after results on those cases had been seen, though nothing was fitted to them. Formation energies were checked only for 8 interstitial 3d metals in Si, and were 0.43 eV (16%) from measured ones on average, and mostly too low.", "formation_energies": "They are VASP's, all raised by 0.03 eV, which is our DFT code's difference from it on single points at a charge of 0, each with its own elements. That is because VASP's PAW files here are lighter."}, "values": {"host_band_gap_in_HSE06_eV": 1.67, "stable_charges": [2, 0, -2], "transition_levels": [{"charges": "+2/0", "above_valence_band_eV": 0.65, "below_conduction_band_eV": 1.02}, {"charges": "0/-2", "above_valence_band_eV": 1.4, "below_conduction_band_eV": 0.27}], "formation_energy_with_fermi_level_at_valence_band_top_eV": {"+2": 1.61, "+1": 2.49, "0": 2.91, "-1": 4.45, "-2": 5.7, "-3": 8.11}, "formation_energy_with_fermi_level_in_mid_gap_eV": 2.91, "growth_for_these_energies": {"favours_the_defect": "most", "chemical_potentials_from_elements_at_0_K_eV": {"F": -5.05, "As": -0.9}, "in_equilibrium_with": ["elemental Ga", "solid GaAs from the Materials Project", "solid AlAs from the Materials Project", "solid AlF₃ from the Materials Project"]}, "capture_of_a_carrier": {"check_of_the_relaxation_energy": {"method": "r²SCAN in VASP, on its own structures, corrected for each cell's size", "in_the_first_supercell_at_one_k_point_eV": 0.68, "in_96_atoms_with_four_k_points_eV": 0.62, "note": "If the defect's level is nearly degenerate, those four can hide a real Jahn–Teller distortion, and that cell's value may itself be too low."}, "charge_before": 1, "captures": "hole", "zero_phonon_line_eV": 0.88, "relaxation_energy_eV": 0.68, "mean_phonon_energy_meV": 16, "huang_rhys_factor": 41.1, "classical_barrier_to_nonradiative_capture_eV": 0.02, "emission_peak_if_radiative_eV": null, "emission_width_at_300_K_eV": null}}, "bader_charges": {"method": "Bader's partition of r²SCAN's density in our DFT code, on VASP's structures and spins, in units of e. They are usually much smaller than formal charges.", "by_the_cell's_charge": {"+2": {"guest": -0.92, "atom_that_it_replaces": -1.1, "nearest_neighbours": [{"element": "Al", "count": 1, "mean_charge": 2.27, "in_the_perfect_crystal": 2.1}]}, "0": {"guest": -0.93, "atom_that_it_replaces": -1.1, "nearest_neighbours": [{"element": "Al", "count": 1, "mean_charge": 2.22, "in_the_perfect_crystal": 2.1}]}, "−2": {"guest": -0.94, "atom_that_it_replaces": -1.1, "nearest_neighbours": [{"element": "Al", "count": 1, "mean_charge": 2.24, "in_the_perfect_crystal": 2.1}]}}}, "second_code": {"method": "Our DFT code repeated the stable states in r²SCAN as single points on VASP's structures and spins, with its own PAW files and its own energies of the elements. It then searched each for a lower electronic state, with the spin free and the atoms held. The structures, the band edges, any change in a larger supercell and any hydrogen-like estimate are taken from the first calculation, so those aren't checked.", "levels_above_valence_band": {"(+2/0)": {"VASP_eV": 0.65, "dft_eV": 0.66, "difference_as_percent_of_the_gap": 0.7}, "(0/−2)": {"VASP_eV": 1.4, "dft_eV": 1.4, "difference_as_percent_of_the_gap": -0.1}}, "formation_energy_from_the_elements_in_mid_gap": {"VASP_eV": -1.27, "dft_eV": -1.24, "difference_as_percent": 2.5}, "search_by_charge": {"+2": "It found no state more than 0.05 eV lower.", "0": "It found no state more than 0.05 eV lower.", "−2": "It found no state more than 0.05 eV lower."}}, "g0w0": {"method": "Our DFT code ran G₀W₀ from r²SCAN, without spin–orbit coupling, on the host's own cell, with a k-mesh of 3×3×3, and on the defect's closed shells, with the supercell's 48 sites and one k-point. A closed shell's quasiparticle gives the level with the atoms held, and our own code corrects that for the cell's size, taking its charge as a point. VASP's energy of the relaxation that follows is added where an electron leaves, and subtracted where one arrives. A level that takes several electrons at once is the mean of its steps. These levels weren't converged in the cell's size or checked against measurements, and a d or f level can depend strongly on the functional from which G₀W₀ starts.", "host's_gap_eV": 1.76, "levels": {"(+2/0)": {"r²SCAN's_level_as_percent_of_HSE06's_gap": 39, "G₀W₀'s_level_above_its_valence_band_eV": 0.74, "as_percent_of_its_gap": 42, "steps": [{"from_charge": 2, "to_charge": 1, "G₀W₀'s_level_with_the_atoms_held_eV": 1.35, "r²SCAN's_relaxation_energy_eV": 0.26, "change_in_a_larger_supercell_eV": -0.03}, {"from_charge": 0, "to_charge": 1, "G₀W₀'s_level_with_the_atoms_held_eV": -0.36, "r²SCAN's_relaxation_energy_eV": 0.74, "change_in_a_larger_supercell_eV": 0.05}]}, "(0/−2)": {"r²SCAN's_level_as_percent_of_HSE06's_gap": 84, "G₀W₀'s_level_above_its_valence_band_eV": 1.57, "as_percent_of_its_gap": 89, "steps": [{"from_charge": 0, "to_charge": -1, "G₀W₀'s_level_with_the_atoms_held_eV": 2.02, "r²SCAN's_relaxation_energy_eV": 0.17, "further_fall_to_the_orientation_as_found_eV": 0.09, "note": "That relaxation is to the final state as relaxed again from its copy nearest the initial structure. The further fall is probably an artefact of this supercell and its k-point. It enters the level as a relaxation does, since the larger supercell's change counts from the orientation as found.", "change_in_a_larger_supercell_eV": 0.01}, {"from_charge": -2, "to_charge": -1, "G₀W₀'s_level_with_the_atoms_held_eV": 1.06, "r²SCAN's_relaxation_energy_eV": 0.34, "doubt": "Relaxed from its copy nearest the initial structure, the final state lies 0.09 eV higher in this supercell, so the relaxation energy is unsure by at least that difference.", "change_in_a_larger_supercell_eV": -0.02}]}}}}, "HSE06": {"method": {"name": "HSE06 supercell at one k-point, with the atoms relaxed from where r²SCAN left them after a search in PBEsol, and corrected for its size, with r²SCAN's changes of energy in a larger supercell of 96 atoms at four k-points", "program": "Our DFT code, after the semilocal runs in VASP 6.6.1, with our own scripts for the search, the relaxations and the size correction", "known_error": "As it's run here, against 18 measured levels of s and p elements on a site (13 in Si or Ge), this method was 0.08 eV off on average, or 9% of the gap (36% at worst), and mostly too high, where guessing mid-gap is 32% off. That passed our mark. The tests of the method as it's run here weren't blind: the calculation, and our rules for which values count, were refined after results on those cases had been seen, though nothing was fitted to them."}, "values": {"host_band_gap_eV": 1.67, "stable_charges": [2, 0, -2], "transition_levels": [{"charges": "+2/0", "above_valence_band_eV": 0.73, "below_conduction_band_eV": 0.94}, {"charges": "0/-2", "above_valence_band_eV": 1.45, "below_conduction_band_eV": 0.22}]}}, "DD-RSH-CAM": {"method": {"name": "DD-RSH-CAM supercell at one k-point, with the atoms relaxed from where r²SCAN left them after a search in PBEsol, and corrected for its size, with r²SCAN's changes of energy in a larger supercell of 96 atoms at four k-points", "program": "Our DFT code, after the semilocal runs in VASP 6.6.1, with our own scripts for the search, the relaxations and the size correction", "known_error": "As it's run here, against 16 measured levels of s and p elements on a site (13 in Si or Ge), this method was 0.10 eV off on average, or 10% of the gap (42% at worst), and mostly too high, where guessing mid-gap is 31% off. That passed our mark. It gave no value for 2 more. The tests of the method as it's run here weren't blind: the calculation, and our rules for which values count, were refined after results on those cases had been seen, though nothing was fitted to them."}, "values": {"host_band_gap_eV": 1.89, "stable_charges": [2, 0, -2], "transition_levels": [{"charges": "+2/0", "above_valence_band_eV": 0.67, "below_conduction_band_eV": 1.22}, {"charges": "0/-2", "above_valence_band_eV": 1.49, "below_conduction_band_eV": 0.4}]}}}, "agreement": "The functionals r²SCAN, HSE06 and DD-RSH-CAM agree that this defect can turn positive (a donor level) or negative (an acceptor level), and that it is stable at a charge of +2, 0 and −2. A level counts here however deep it is, and needn't dope the crystal. Of the levels that can be compared, (+2/0) differs most: r²SCAN, HSE06 and DD-RSH-CAM put it 39%, 44% and 35% of the way up their gaps, and differ by 9% of the gap. These results aren't independent: the hybrids start from r²SCAN's structures and spins, or from each other's, and try no other charge, and r²SCAN takes HSE06's band edges.", "formation_energy_from_the_elements_in_mid_gap": {"about": "The guest comes from its element at 0 K, and any atom that it replaces returns to its own, so no compound limits their chemical potentials. The Fermi level is in the middle of HSE06's gap, and each method has its own lowest charge there. The elements have r²SCAN's structures and magnetic orders in each method, but for weak moments and moves worth under 0.05 eV, and any change that r²SCAN found in a larger supercell is added in each. Unless it's noted otherwise, the r²SCAN and rev-vdW-DF2 values are VASP's, shifted by our DFT code's difference from it on single points in r²SCAN. The HSE06 value comes from the same code and supercells as its levels, with no dispersion forces. The rev-vdW-DF2 value comes from single points in VASP on r²SCAN's structures and spins, at each charge within 0.5 eV of the lowest in r²SCAN. HSE06's and rev-vdW-DF2's formation energies haven't been checked against measurements.", "r²SCAN": {"program": "VASP, shifted towards our DFT code", "charge": 0, "energy_eV": -1.24}, "HSE06": {"program": "our DFT code", "charge": 0, "energy_eV": -1.11, "by_charge_with_fermi_level_at_valence_band_top_eV": {"+2": -2.57, "0": -1.11, "−2": 1.79}}, "rev-vdW-DF2": {"program": "VASP, shifted towards our DFT code", "charge": 0, "energy_eV": -1.63}, "agreement": {"on_the_sign": "they agree", "spread_eV": 0.52, "spread_as_percent_of_the_mean_size": 39}}, "explaining_quantities": {"about": "These are for the first supercell, and the charges that came out stable, except those whose energy is only an estimate. Each functional relaxes from the last one's structure, and stops once it's predicted to gain under 8 meV more (16 in r²SCAN, after its first step), so distances may be a few hundredths of an Å off its own minimum, or still the last one's. One k-point can split bonds that should be equal, by as much as 6% for a soft centre in a narrow gap, and so a splitting of that size doesn't show a real distortion. A guest's move off its site may be false too. Orbitals are Kohn–Sham ones at the supercell's one k-point, which misses the band edges, and count from that functional's own valence-band top with no correction for the cell's charge, so they aren't transition levels. The nearest atoms needn't all be bonded.", "host_band_edges_on_r²SCAN's_structure_with_the_mean_potentials_aligned": {"r²SCAN": {"valence_band_top_eV": 0.0, "conduction_band_bottom_eV": 1.28}, "HSE06": {"valence_band_top_eV": -0.18, "conduction_band_bottom_eV": 1.49}}, "host_static_permittivity_in_r²SCAN_principal_values": [12.6, 12.6, 12.6], "r²SCAN": {"moments_and_shares": "within VASP's atomic spheres", "nearest_atoms_of_the_replaced_atom_Å": {"Al": [2.45], "Ga": [2.46, 2.46, 2.46]}, "by_charge": {"+2": {"nearest_atoms_Å": {"Al": [1.74], "Ga": [3.03, 3.08, 3.24]}, "guest_off_its_site_Å": 0.62, "largest_move_of_a_host_atom_Å": 0.43, "the_cell's_moment_μB": 0, "highest_filled_orbital": {"eV": -0.76, "percent_on_the_guest": 0}, "lowest_empty_orbital": {"eV": 1.32, "percent_on_the_guest": 2}}, "0": {"nearest_atoms_Å": {"Al": [1.79], "Ga": [2.19, 3.06, 3.08]}, "guest_off_its_site_Å": 1.2, "largest_move_of_a_host_atom_Å": 0.62, "the_cell's_moment_μB": 0, "highest_filled_orbital": {"eV": -0.41, "percent_on_the_guest": 2}, "lowest_empty_orbital": {"eV": 1.48, "percent_on_the_guest": 1}}, "-2": {"nearest_atoms_Å": {"Al": [1.71], "Ga": [2.64, 2.68, 2.76]}, "guest_off_its_site_Å": 1.18, "largest_move_of_a_host_atom_Å": 1.07, "the_cell's_moment_μB": 0, "highest_filled_orbital": {"eV": 0.49, "percent_on_the_guest": 2}, "lowest_empty_orbital": {"eV": 1.63, "percent_on_the_guest": 1}}}}, "HSE06": {"moments_and_shares": "Hirshfeld's and Voronoi's, in our DFT code", "nearest_atoms_of_the_replaced_atom_Å": {"Al": [2.45], "Ga": [2.46, 2.46, 2.46]}, "by_charge": {"+2": {"nearest_atoms_Å": {"Al": [1.73], "Ga": [3.06, 3.11, 3.25]}, "guest_off_its_site_Å": 0.62, "largest_move_of_a_host_atom_Å": 0.46, "the_cell's_moment_μB": 0, "highest_filled_orbital": {"eV": -0.8, "percent_on_the_guest": 0}, "lowest_empty_orbital": {"eV": 1.74, "percent_on_the_guest": 7}}, "0": {"nearest_atoms_Å": {"Al": [1.78], "Ga": [2.2, 3.08, 3.09]}, "guest_off_its_site_Å": 1.21, "largest_move_of_a_host_atom_Å": 0.63, "the_cell's_moment_μB": 0, "highest_filled_orbital": {"eV": -0.43, "percent_on_the_guest": 3}, "lowest_empty_orbital": {"eV": 1.9, "percent_on_the_guest": 2}}, "-2": {"nearest_atoms_Å": {"Al": [1.69], "Ga": [2.65, 2.72, 2.79]}, "guest_off_its_site_Å": 1.19, "largest_move_of_a_host_atom_Å": 1.12, "the_cell's_moment_μB": 0, "highest_filled_orbital": {"eV": 0.5, "percent_on_the_guest": 2}, "lowest_empty_orbital": {"eV": 2.03, "percent_on_the_guest": 2}}}}, "DD-RSH-CAM": {"moments_and_shares": "Hirshfeld's and Voronoi's, in our DFT code", "nearest_atoms_of_the_replaced_atom_Å": {"Al": [2.45], "Ga": [2.46, 2.46, 2.46]}, "by_charge": {"+2": {"nearest_atoms_Å": {"Al": [1.72], "Ga": [3.04, 3.09, 3.23]}, "guest_off_its_site_Å": 0.61, "largest_move_of_a_host_atom_Å": 0.43, "the_cell's_moment_μB": 0, "highest_filled_orbital": {"eV": -0.79, "percent_on_the_guest": 0}, "lowest_empty_orbital": {"eV": 1.75, "percent_on_the_guest": 7}}, "0": {"nearest_atoms_Å": {"Al": [1.77], "Ga": [2.19, 3.07, 3.07]}, "guest_off_its_site_Å": 1.21, "largest_move_of_a_host_atom_Å": 0.63, "the_cell's_moment_μB": 0, "highest_filled_orbital": {"eV": -0.42, "percent_on_the_guest": 3}, "lowest_empty_orbital": {"eV": 2.01, "percent_on_the_guest": 2}}, "-2": {"nearest_atoms_Å": {"Al": [1.68], "Ga": [2.64, 2.71, 2.78]}, "guest_off_its_site_Å": 1.19, "largest_move_of_a_host_atom_Å": 1.09, "the_cell's_moment_μB": 0, "highest_filled_orbital": {"eV": 0.57, "percent_on_the_guest": 2}, "lowest_empty_orbital": {"eV": 2.15, "percent_on_the_guest": 2}}}}}, "structure": {"host": {"relaxed_in": "r²SCAN", "relaxed_by": "our DFT code", "cell": {"a": 5.671}, "sites": [["Ga", "3c", 0, 0.5, 0.5], ["Al", "1a", 0, 0, 0], ["As", "4e", 0.2498, 0.2498, 0.2498]], "starting_structure": "an ordered model of a disordered alloy, made by putting other elements into a structure from the Materials Project or the Crystallography Open Database and relaxing it with the learned potential PET-OMat"}, "defect_in_r²SCAN": {"supercell_vectors_Å": [[-5.671, -5.671, 5.671], [-5.671, 5.671, 5.671], [-5.671, 0.0, -11.342]], "the_16_nearest_atoms_from_the_guest_by_charge_Å": {"+2": [["Al", -0.99, -1.06, -0.96], ["Ga", 2.0, 1.89, -1.26], ["Ga", -1.3, 1.91, 2.04], ["Ga", 2.05, -1.42, 2.07], ["As", -2.45, 0.26, -2.42], ["As", 0.36, -2.53, -2.4], ["As", -2.43, -2.53, 0.4], ["As", 0.32, 3.11, -2.45], ["As", -2.5, 3.12, 0.36], ["As", 3.23, 0.23, -2.46], ["As", -2.49, 0.22, 3.26], ["As", 3.25, -2.6, 0.36], ["As", 0.34, -2.59, 3.27], ["Ga", -1.07, 1.65, -3.87], ["Ga", -3.91, 1.65, -1.04], ["Ga", 1.74, -1.16, -3.86]], "0": [["Al", -0.44, -1.24, -1.21], ["Ga", -0.48, 1.5, 1.52], ["Ga", 2.73, 1.03, -0.93], ["Ga", 2.74, -0.95, 1.05], ["As", -1.72, 0.08, -2.78], ["As", -1.72, -2.82, 0.13], ["As", -1.75, 2.93, 0.06], ["As", -1.74, 0.02, 2.95], ["Ga", -3.13, 1.46, -1.33], ["Ga", -3.15, -1.5, 1.62], ["As", 1.22, 2.66, -2.52], ["As", 1.12, -2.63, -2.62], ["As", 1.3, -2.55, 2.66], ["As", 1.26, 2.77, 2.76], ["Ga", -0.23, 1.49, -4.12], ["Ga", -0.19, -4.14, 1.51]], "-2": [["Al", -0.83, -1.23, -0.84], ["Ga", 1.91, -0.18, 1.81], ["Ga", -0.21, 1.31, 2.33], ["Ga", 2.39, 1.35, -0.28], ["As", -2.14, 0.29, -2.18], ["As", -2.05, -2.57, 0.8], ["As", 0.82, -2.55, -2.07], ["As", -1.84, 2.94, 0.88], ["As", 0.93, 2.94, -1.86], ["Ga", -0.53, 1.69, -3.4], ["Ga", -3.39, 1.71, -0.6], ["As", -2.06, 0.29, 3.67], ["As", 0.87, -2.34, 3.47], ["As", 3.73, 0.29, -2.08], ["As", 3.5, -2.34, 0.83], ["Ga", -3.46, -1.2, 2.31]]}}}, "notes": {"on all the methods": ["Charges from +2 to −4 were calculated, in a supercell of 48 atoms whose images lie 9.8 Å apart. There, at one mean-value k-point, away from Γ, VASP relaxed 97 defect structures with PBEsol, and then, with r²SCAN, the best at each charge that the defect held. A relaxation stops, often at its first step in the second functional, once it is predicted to gain under 4 meV more in the first or 8 meV in the second (16 after its first step), and that gain is counted. One that runs out of steps may have up to 50 meV left. The size correction (after Kumagai and Oba) uses a static permittivity of 12.6. Of the structures in PBEsol, 60 began from random distortions, at charges of +2, +1, 0, −1 and −2. Where PBEsol left other forms near the best there, the lowest few were relaxed in r²SCAN too. Last, four in PBEsol began from the best structure of a nearby charge. That stage, with its finds carried to nearby charges, lowered the first supercell's own state by 0.09 eV at −1.", "Only the nearest neighbours are listed, so longer bonds may be left out.", "Every value leaves out spin–orbit coupling, which in r²SCAN narrows the host's gap by 0.10 eV (8%).", "The host was relaxed with its symmetry kept. On a coarser k-mesh that both codes took, VASP's gap with the supercell's PAW files differs from our DFT code's in HSE06 by −0.017 eV (−1.0%), and in DD-RSH-CAM by −0.084 eV (−4.5%). The conduction-band bottom is set by our DFT code's gap, so depths below it from VASP's cells would change by as much against VASP's own.", "DD-RSH-CAM's share of exact exchange comes from the electronic permittivity in r²SCAN, and wasn't made self-consistent. Fitted to the screening in the random-phase approximation on r²SCAN's bands, its inverse range is 1.20 Å⁻¹.", "The search can still miss a lower structure. In 91 settled defects of a random sample, twelve further random starting structures at each charge that they held lowered the least energy at some Fermi level by over 0.1 eV in 11, in r²SCAN's first supercell. The median of those falls was 0.4 eV (17% of the gap), and the largest 1.9 eV. Counting unstable charges too, 27 of 424 states fell by over 0.1 eV. This record's values include no such further random structures.", "At a charge of −1, the stage with random starts replaced the search's earlier state, for a gain of under 0.5 eV. That earlier state didn't go on to any larger supercell or hybrid, where it could be the lower. ", "To scale any error here, 0.1 eV is 6% of this crystal's gap in HSE06. The tests and other runs of ours that the methods' notes cite mostly used earlier builds of the programs."], "on r²SCAN": ["Aligned by the mean electrostatic potential, HSE06's valence-band top lies 0.18 eV below r²SCAN's, and its conduction-band bottom 0.21 eV above r²SCAN's, whose gap is 1.28 eV with the supercell's settings. Unless it is said below, a deep level stays put while those edges move, so its depth changes by that edge's shift.", "With r²SCAN, VASP also relaxed the states that are stable or nearly so in a larger supercell, of 96 atoms whose images lie 13.9 Å apart, and corrected them likewise. That changed their energies by −0.11 eV at +2, −0.15 eV at +1, −0.10 eV at 0, −0.09 eV at −1 and −0.11 eV at −2. In that cell they and the perfect crystal were last relaxed with four k-points in place of one, which by itself changed their energies by up to 0.21 eV. The results include those changes, while the structures and the relaxation that follows a capture are the first cell's. Any other charge takes the change of the nearest one that was repeated. Counting from the valence-band top, the first cell alone gave (+2/0) at 0.64 eV; (0/−2) at 1.41 eV.", "The level (+2/0) takes more than one electron at once (negative U), and there the charge +1 lies 0.23 eV higher. The level (0/−2) takes more than one electron at once (negative U), and there the charge −1 lies 0.14 eV higher.", "At a charge of +2, it has 1 Al at 1.74 Å, where As had 1 Al at 2.45 Å and 3 Ga at 2.46 Å (of which 3 Ga are now 3.03 to 3.24 Å away), and lies 0.6 Å off the site. At a charge of 0, it has 1 Al at 1.79 Å and 1 Ga at 2.19 Å, where As had 1 Al at 2.45 Å and 3 Ga at 2.46 Å (of which 2 Ga are now 3.07 Å away), and lies 1.2 Å off the site. At a charge of −2, it has 1 Al at 1.71 Å and 1 Ga at 2.64 Å, where As had 1 Al at 2.45 Å and 3 Ga at 2.46 Å (of which 2 Ga are now 2.68 to 2.76 Å away), and lies 1.2 Å off the site, and one Ga atom has moved 1.1 Å towards the defect's site.", "These energies put the crystal 3 meV per atom above its competing phases of other formulas, which is within the functional's error, so it is taken as level with them, which narrows the chemical potentials' range or fixes them.", "At a charge of +1 the defect can capture a hole from the valence-band top, which frees 0.88 eV. The atoms then move, by 6.4 amu^½ Å in mass-weighted distance, and give 0.68 eV to phonons, so the emission peaks at 0.20 eV. Of that relaxation, 0.06 eV is the correction for the cell's size, mostly for the ions' polarisation beyond it. The motion and its forces are only those within the cell. By the forces that set off that motion, the phonons' mean energy is 16 meV, and so the Huang–Rhys factor is 41. That makes the band 0.25 eV wide at half its height in the cold, and 0.45 eV at 300 K. The two states' parabolas cross 0.02 eV up, which is the classical barrier to capture without light. Any error in HSE06's gap passes into these energies. This capture is at the level (+2/+1), 0.88 eV above the valence-band top and 0.79 eV below the conduction-band bottom. That isn't among the levels above, since the state at a charge of +1 misses being stable by 0.23 eV where it comes nearest. In that state, with one unpaired electron and 52% of the atoms' spin on two Ga, it has 1 Al at 1.79 Å and 1 Ga at 2.23 Å, where As had 1 Al at 2.45 Å and 3 Ga at 2.46 Å (of which 2 Ga are now 3.23 Å away), and lies 1.0 Å off the site. Stiff modes rule the phonons' mean energy, so the Huang–Rhys factor is a lower bound. By these energies so much of what the capture frees goes to phonons that it would hardly give light, so its peak and width are only for information. In our tests of an earlier version of this method in GaN, emission peaks were 0.15 to 0.9 eV too low, or 4 to 26% of its gap.", "That near the conduction-band bottom, and at so high a charge, (0/−2) may not lie in the gap at all, given the error of the correction for the cell's size.", "With the Fermi level at the valence-band top, the formation energy is 10.20 eV at a charge of −4. By these runs that charge is never stable, and in a larger cell the defect may not keep it.", "F₂ is taken as no richer than at 1000 K and 1 bar, and all else is at 0 K.", "At a charge of −3, where it isn't stable, the last carriers may be the band's own, which only so small a cell holds near the defect. The size correction reaches 1.5 eV in the first supercell, so the energy at a charge of −3 is less sure.", "The chemical potentials rest on energies at 0 K in r²SCAN, by our DFT code, of the elements, the host and any competing phases, each relaxed within its symmetry and searched for lower magnetic states in small cells. Those phases were picked from lists of known and predicted crystals by earlier calculations and learned potentials' estimates, so one may have been missed. Unmeasured cells that seem to be only the host with a little of the guest weren't counted."], "on HSE06": ["Our DFT code then relaxed the perfect cell and eight of the defect's structures in HSE06, on the same lattice. The perfect cell's atoms hardly moved. The valence-band top and the gap of 1.67 eV are HSE06's by our DFT code for the crystal's own cell, whose atoms were relaxed likewise, but on a k-mesh and with its symmetry kept. That hardly changed the gap.", "At each structure's end our DFT code searched for a lower electronic state, with the net spin free. The atoms were held in that search, so it can miss a state that is lower only once they have moved. For the states that count it found none more than 0.03 eV lower.", "With r²SCAN, VASP also relaxed the states that are stable or nearly so in a larger supercell, of 96 atoms whose images lie 13.9 Å apart, and corrected them likewise. That changed their energies by −0.11 eV at +2, −0.15 eV at +1, −0.10 eV at 0, −0.09 eV at −1 and −0.11 eV at −2. In that cell they and the perfect crystal were last relaxed with four k-points in place of one, which by itself changed their energies by up to 0.21 eV. HSE06 wasn't run in that cell, and its energies at those charges are given the same changes. Any other charge takes the change of the nearest one that was repeated.", "As the Fermi level rises through the gap, the defect's charge goes from +2 to 0, then −2. (+2/0) lies 0.73 eV above the valence-band top and 0.94 eV below the conduction-band bottom. It takes more than one electron at once (negative U), and there the charge +1 lies 0.26 eV higher. (0/−2) lies 1.45 eV above the valence-band top and 0.22 eV below the conduction-band bottom. It takes more than one electron at once (negative U), and there the charge −1 lies 0.20 eV higher.", "Counting from the valence-band top, the study from r²SCAN's energies, in the same gap, has (+2/0) at 0.65 eV; (0/−2) at 1.40 eV.", "At a charge of +2, it has 1 Al at 1.73 Å, where As had 1 Al at 2.45 Å and 3 Ga at 2.46 Å (of which 3 Ga are now 3.06 to 3.25 Å away), and lies 0.6 Å off the site. At a charge of 0, it has 1 Al at 1.78 Å and 1 Ga at 2.20 Å, where As had 1 Al at 2.45 Å and 3 Ga at 2.46 Å (of which 2 Ga are now 3.08 Å away), and lies 1.2 Å off the site. At a charge of −2, it has 1 Al at 1.69 Å and 1 Ga at 2.65 Å, where As had 1 Al at 2.45 Å and 3 Ga at 2.46 Å (of which 2 Ga are now 2.72 to 2.79 Å away), and lies 1.2 Å off the site, and one Ga atom has moved 1.1 Å towards the defect's site.", "The defect's own relaxation in HSE06 gained 0.01 eV at +2, 0.01 eV at +1, 0.01 eV at 0, 0.01 eV at −1, 0.03 eV at −2, 0.01 eV at −3 and 0.02 eV at −4.", "The following capture's numbers are only for information, and aren't settled, since one of its two states isn't counted as stable. At a charge of +1 the defect can capture a hole from the valence-band top, which frees 0.99 eV. The atoms then move, by 5.1 amu^½ Å in mass-weighted distance, and give 0.61 eV to phonons, so the emission peaks at 0.38 eV. Of that relaxation, 0.04 eV is the correction for the cell's size, mostly for the ions' polarisation beyond it. The motion and its forces are only those within the cell. By the forces that set off that motion, the phonons' mean energy is 19 meV, and so the Huang–Rhys factor is 33. That makes the band 0.25 eV wide at half its height in the cold, and 0.43 eV at 300 K. The two states' parabolas cross 0.06 eV up, which is the classical barrier to capture without light. Any error in HSE06's gap passes into these energies. This capture is at the level (+2/+1), 0.99 eV above the valence-band top and 0.68 eV below the conduction-band bottom. That isn't among the levels above, since the state at a charge of +1 misses being stable by 0.26 eV where it comes nearest. In that state, with one unpaired electron and 41% of the atoms' spin on one Ga, it has 1 Al at 1.73 Å, where As had 1 Al at 2.45 Å and 3 Ga at 2.46 Å (of which 3 Ga are now 2.95 to 3.01 Å away), and lies 0.8 Å off the site.", "That near the conduction-band bottom, and at so high a charge, (0/−2) may not lie in the gap at all, given the error of the correction for the cell's size."], "on DD-RSH-CAM": ["Our DFT code then relaxed the perfect cell and eight of the defect's structures in DD-RSH-CAM, on the same lattice. The perfect cell's atoms moved by up to 0.01 Å, which gained 0.01 eV, and the defect's structures were given the same moves beforehand. The valence-band top and the gap of 1.89 eV are DD-RSH-CAM's by our DFT code for the crystal's own cell, whose atoms were relaxed likewise, but on a k-mesh and with its symmetry kept. That widened the gap by 0.01 eV. DD-RSH-CAM's share of exact exchange falls from 100% at short range to 9% at long range, which is the inverse of the crystal's electronic permittivity, and is half way between at 0.4 Å.", "At each structure's end our DFT code searched for a lower electronic state, with the net spin free. The atoms were held in that search, so it can miss a state that is lower only once they have moved. For the states that count it found none more than 0.03 eV lower.", "With r²SCAN, VASP also relaxed the states that are stable or nearly so in a larger supercell, of 96 atoms whose images lie 13.9 Å apart, and corrected them likewise. That changed their energies by −0.11 eV at +2, −0.15 eV at +1, −0.10 eV at 0, −0.09 eV at −1 and −0.11 eV at −2. In that cell they and the perfect crystal were last relaxed with four k-points in place of one, which by itself changed their energies by up to 0.21 eV. DD-RSH-CAM wasn't run in that cell, and its energies at those charges are given the same changes. Any other charge takes the change of the nearest one that was repeated.", "As the Fermi level rises through the gap, the defect's charge goes from +2 to 0, then −2. (+2/0) lies 0.67 eV above the valence-band top and 1.22 eV below the conduction-band bottom. It takes more than one electron at once (negative U), and there the charge +1 lies 0.29 eV higher. (0/−2) lies 1.49 eV above the valence-band top and 0.40 eV below the conduction-band bottom. It takes more than one electron at once (negative U), and there the charge −1 lies 0.23 eV higher.", "Counting from the valence-band top, the study from r²SCAN's energies, in HSE06's gap of 1.7 eV, has (+2/0) at 0.65 eV; (0/−2) at 1.40 eV. That puts (+2/0) 1.02 eV and (0/−2) 0.27 eV below HSE06's conduction-band bottom.", "At a charge of +2, it has 1 Al at 1.72 Å, where As had 1 Al at 2.45 Å and 3 Ga at 2.46 Å (of which 3 Ga are now 3.04 to 3.23 Å away), and lies 0.6 Å off the site. At a charge of 0, it has 1 Al at 1.77 Å and 1 Ga at 2.19 Å, where As had 1 Al at 2.45 Å and 3 Ga at 2.46 Å (of which 2 Ga are now 3.07 Å away), and lies 1.2 Å off the site. At a charge of −2, it has 1 Al at 1.68 Å and 1 Ga at 2.64 Å, where As had 1 Al at 2.45 Å and 3 Ga at 2.46 Å (of which 2 Ga are now 2.71 to 2.78 Å away), and lies 1.2 Å off the site, and one Ga atom has moved 1.1 Å towards the defect's site.", "The defect's own relaxation in DD-RSH-CAM gained 0.02 eV at +2, 0.02 eV at +1, 0.02 eV at 0, 0.02 eV at −1, 0.04 eV at −2, 0.04 eV at −3 and 0.04 eV at −4.", "The following capture's numbers are only for information, and aren't settled, since one of its two states isn't counted as stable. At a charge of +1 the defect can capture a hole from the valence-band top, which frees 0.96 eV. The atoms then move, by 6.7 amu^½ Å in mass-weighted distance, and give 0.69 eV to phonons, so the emission peaks at 0.28 eV. Of that relaxation, 0.07 eV is the correction for the cell's size, mostly for the ions' polarisation beyond it. The motion and its forces are only those within the cell. By the forces that set off that motion, the phonons' mean energy is 17 meV, and so the Huang–Rhys factor is 41. That makes the band 0.25 eV wide at half its height in the cold, and 0.45 eV at 300 K. The two states' parabolas cross 0.03 eV up, which is the classical barrier to capture without light. Any error in DD-RSH-CAM's gap passes into these energies. This capture is at the level (+2/+1), 0.96 eV above the valence-band top and 0.93 eV below the conduction-band bottom. That isn't among the levels above, since the state at a charge of +1 misses being stable by 0.29 eV where it comes nearest. In that state, with one unpaired electron and 47% of the atoms' spin on two Ga, it has 1 Al at 1.77 Å and 1 Ga at 2.23 Å, where As had 1 Al at 2.45 Å and 3 Ga at 2.46 Å (of which 2 Ga are now 3.22 Å away), and lies 1.0 Å off the site."]}, "run_times": ["HSE06 single point, with a search for lower states, in our DFT code, 2 runs (48 atoms): 121 to 474 s each on 8 vCPUs (AMD EPYC, Intel Xeon).", "HSE06 relaxation, with a search for lower states, in our DFT code, 9 runs (48 atoms): 140 to 815 s each on 8 vCPUs (AMD EPYC, Intel Xeon).", "HSE06 band edges of the host in our DFT code, 2 runs (8 atoms): 14 to 28 s each on 16 vCPUs (AMD EPYC, Intel Xeon).", "HSE06 relaxation of the host's own cell in our DFT code (8 atoms): 14 s on 8 vCPUs (AMD EPYC).", "DD-RSH-CAM single point, with a search for lower states, in our DFT code, 2 runs (48 atoms): 284 to 975 s each on 8 vCPUs (Intel Xeon).", "DD-RSH-CAM relaxation, with a search for lower states, in our DFT code, 9 runs (48 atoms): 261 to 1,120 s each on 8 vCPUs (AMD EPYC, Intel Xeon).", "DD-RSH-CAM band edges of the host in our DFT code, 2 runs (8 atoms): 17 to 21 s each on 16 vCPUs (AMD EPYC).", "DD-RSH-CAM relaxation of the host's own cell in our DFT code (8 atoms): 29 s on 8 vCPUs (Intel Xeon).", "HSE06 single point of a reference in our DFT code, 2 runs (2 atoms): 5 to 57 s each on 8 vCPUs (AMD EPYC).", "r²SCAN single point, with a search for lower states, in our DFT code, 4 runs (48 atoms): 40 to 125 s each on 8 vCPUs (AMD EPYC, Intel Xeon).", "r²SCAN single point of a reference in our DFT code, 2 runs (2 atoms): 5 to 6 s each on 8 vCPUs (AMD EPYC).", "G₀W₀ of the host in our DFT code (8 atoms): 32 s on 16 vCPUs (Intel Xeon).", "G₀W₀ of a doped supercell in our DFT code, 3 runs (48 atoms): 85 to 98 s each on 16 vCPUs (AMD EPYC, Intel Xeon)."]}